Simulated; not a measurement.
{"formula": "CaPu4O12", "space_group": "C2/m", "property": "Bader charges", "method": {"name": "r²SCAN+U (U = 1 eV on Pu), with Bader's analysis of the density", "program": "our DFT code", "known_error": "In our tests on over 100 crystals, our DFT code's and VASP's mean charges of an element differed by 0.01 e in the median, and by about 0.3 e at most, in perchlorates, where our DFT code's match a calculation with all the electrons."}, "notes": ["Sites are numbered by element in the order of the structure's list, and are given only where an element's atoms differ by 0.05 e or more.", "A Bader charge is not an oxidation state: in a salt it's usually smaller, and in an alloy it also counts how the atoms share the space.", "Our own script averages the atoms' charges, and gives any maximum of the density on a bond between two like atoms of a non-metal or metalloid to those atoms.", "The values leave out spin–orbit coupling.", "The remaining notes are on the crystal's structure and ground state.", "r²SCAN+U can choose the wrong magnetic order, or give one to a crystal that really has none.", "With a U, an order of the f orbitals can distort a crystal far more than it really does."], "caution": "The crystal's structure or ground state is in some doubt; see the notes after the results.", "values": {"mean_charges_e": {"Ca": 1.62, "Pu": 2.68, "O": -1.03}, "charges_of_unlike_sites_e": {"Pu1": 2.61, "Pu2": 2.75, "O1": -1.09, "O2": -1.15, "O3": -1.06, "O4": -0.91}, "mean_basin_volumes_Å3": {"Ca": 11.6, "Pu": 15.3, "O": 16.1}}, "structure": {"cell": {"a": 11.335, "b": 8.236, "c": 8.12, "beta": 133.51}, "sites": [["Ca", "2a", 0, 0, 0], ["Pu", "4e", 0.25, 0.25, 0], ["Pu", "4f", 0.25, 0.25, 0.5], ["O", "4i", 0.226, 0, 0.4124], ["O", "4i", 0.2383, 0, 0.0547], ["O", "8j", 0.0188, 0.25, 0.8347], ["O", "8j", 0.1986, 0.2007, 0.6641]], "relaxed_in": "r²SCAN+U (U = 1 eV on Pu)", "starting_structure": "a calculated one from the Alexandria database"}, "ground_state": {"method": "r²SCAN+U", "program": "our DFT code", "energy_above_hull_meV_per_atom": 177, "magnetic_order": "ferromagnetic"}, "notes_on_the_results": {"notes": ["The basins leave out 3% of the cell, where the density is under 0.001 electrons per bohr³.", "The remaining notes are on the crystal's structure and ground state.", "The crystal's relaxation began in space group I4/mmm with 17 atoms in the primitive cell, and didn't keep that symmetry.", "The ground state's moments on plutonium are the spins alone, without the orbital moments that spin–orbit coupling brings. The real moments on plutonium, and their order, may be quite different, or they may vanish."]}, "run_times": {"this_property": ["Our DFT code, r²SCAN+U single point with Bader charges (17 atoms, 192 k-points, spin-polarised): 2.0 min on 16 vCPUs (Intel Xeon)."]}}